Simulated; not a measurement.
{"material": "amorphous Hf₆₂Si₃₈ oxynitride with 41% N", "nominal_atomic_percent": {"Hf": 23.31, "N": 25.59, "O": 36.82, "Si": 14.29}, "how_its_cells_were_made": "The learned potential PET-MAD-S 1.6 cooled 6 melts of about 100 atoms (starting temperature 4100 to 4500 K) at 89 to 99 K/ps, with its pressure corrected to DFT's, to 45% of their starting temperature, and then to 300 K in a few ps. VASP, in r²SCAN+rVV10 without spin, then relaxed each glass's atoms and volume at 0 K. Springs kept the hot anions from pairing. So fast a quench leaves more disorder than a real glass has, and the composition may really crystallise or unmix.", "cells": 6, "density": {"method": "The volume that VASP's r²SCAN+rVV10 gave after the learned potential's quench.", "known_error": "It was 4% from the measured density (root mean square) in 45 oxide glasses and dense films.", "g_per_cm3": 7.44}, "thermal_conductivity": {"method": "Calculated by the harmonic theory of Allen and Feldman, in r²SCAN+rVV10 without spin, by our plane-wave PAW DFT code. That relaxed each cell's atoms again at its volume, to 0.003 eV/Å, and found its force constants by perturbation theory, at 500 eV and Γ. They were interpolated to 4×4×4 wavevectors, with the long-ranged forces of the Born charges. A mode's diffusivity sums its couplings to the others by the heat flux, and we gave that sum's delta function a Gaussian's standard deviation of 1.3 to 1.4 meV, which is four spacings of the lower half of the modes. The modes have Bose–Einstein statistics, and the structure is frozen at every temperature. Anharmonicity, the long free paths of sound waves, any electrons' heat and a film's interfaces are left out.", "known_error": "It usually reads low, and it failed its check on films. For about 55 bulk oxide glasses at room temperature, it gave a median 0.8 of the measured value, and 0.65 to 1.1 for eight in ten. About a quarter of those were measured as diffusivities, which we multiplied by our own heat capacities. For 19 oxide and nitride films the median was 0.8 too, but that range was 0.5 to 1.6, and it predicted the changes between one laboratory's films no better than assuming none. In–Zn and In–Ga–Zn oxides read 0.45 to 0.75, and no oxide of Hf or Zr could be checked. Other temperatures are nearly unchecked, and the cold values can be much lower still, as Si₃N₄'s was at 100 K.", "numerical_tests": "In tests on three to fourteen oxide cells each, other k-points, a higher cutoff or HSE06 moved the value at 300 K by under 2%. Twice the atoms moved Al₂O₃'s by 2%, and SiO₂'s by −1 ± 8%. VASP's force constants, with our own sum, agreed within 3% in two cells.", "cautions": ["Some of these results are doubtful; see the notes after them."], "at_300_k_w_per_m_k": 0.703, "its_standard_error_over_the_cells": 0.008, "by_cell_at_300_k_w_per_m_k": {"1": 0.72, "2": 0.683, "3": 0.718, "4": 0.68, "5": 0.726, "6": 0.694}, "thermal_diffusivity_at_300_k_mm2_per_s": 0.305, "by_temperature_w_per_m_k": {"100 K": 0.331, "150 K": 0.461, "200 K": 0.564, "250 K": 0.643, "300 K": 0.703, "400 K": 0.783, "500 K": 0.831, "600 K": 0.861}, "notes_on_the_results": {"cautions": ["In cell 6, some interpolated modes away from Γ are imaginary, and are left out."]}}, "minimum_thermal_conductivity": {"method": "Cahill and Pohl's formula, for comparison, with the speeds of sound from Voigt's averages of VASP's r²SCAN+rVV10 elastic constants. For those a learned potential proposed how the ions follow a strain.", "known_error": "For about 75 oxides and nitrides, the value at 300 K was a median 1.0 times the measured one, and 0.7 to 1.6 for eight in ten. Such cells' Young's moduli average about a fifth under the measured ones, so the speeds are probably a tenth low.", "longitudinal_and_transverse_speeds_km_per_s": [5.24, 2.77], "at_300_k_w_per_m_k": 0.99, "at_high_temperature_w_per_m_k": 1.1}, "thermodynamics": {"method": "Our harmonic sums over the same r²SCAN+rVV10 modes of our DFT code, at constant volume.", "known_error": "They weren't checked against measurements. They leave out anharmonicity, expansion, the glass transition and the configurational entropy.", "heat_capacity_j_per_g_k": {"100 K": 0.122, "150 K": 0.184, "200 K": 0.235, "250 K": 0.277, "300 K": 0.31, "400 K": 0.355, "500 K": 0.384, "600 K": 0.402}, "vibrational_entropy_at_300_k_j_per_k_and_mole_of_atoms": 17.4, "zero_point_energy_mev_per_atom": 82.8}, "vibrations": {"method": "Our sums over the same harmonic r²SCAN+rVV10 modes and Allen–Feldman diffusivities of our DFT code, with the cells pooled. A participation ratio is 1 where all atoms share a mode's energy equally.", "known_error": "They weren't checked against measurements. In four cells of various glasses, VASP's wavenumbers agreed within about 5 cm⁻¹ (root mean square). So small a cell describes the lowest band poorly, and overstates a localised mode's participation ratio.", "columns": ["per cent of the modes", "their mean diffusivity in mm²/s", "per cent of the conductivity at 300 K", "their mean participation ratio at Γ", "per cent of the infrared intensity at Γ, by the Born charges of every cell"], "by_wavenumber_per_cm": {"0 to 100": [8.4, 0.523, 20.9, 0.18, 0.7], "100 to 200": [16.2, 0.314, 23.4, 0.24, 3.5], "200 to 300": [12.6, 0.265, 14.1, 0.34, 8.7], "300 to 400": [11.8, 0.282, 12.6, 0.34, 12.1], "400 to 500": [12.5, 0.29, 12.0, 0.33, 13.9], "500 to 600": [10.5, 0.264, 7.7, 0.29, 14.1], "600 to 700": [7.5, 0.256, 4.3, 0.24, 11.9], "700 to 800": [6.1, 0.207, 2.3, 0.19, 8.1], "800 to 900": [5.6, 0.172, 1.3, 0.14, 10.6], "900 to 1000": [5.2, 0.146, 0.8, 0.11, 8.8], "1000 to 1100": [2.7, 0.177, 0.4, 0.07, 5.9], "1100 to 1200": [0.8, 0.048, 0.0, 0.03, 1.7]}}, "dielectric_response": {"method": "Perturbation theory in r²SCAN+rVV10 by our DFT code, on a shifted 2×2×2 mesh, with the ions' part from the harmonic modes at Γ. One soft mode can dominate that part in a cell, so these are medians over every cell.", "known_error": "These weren't themselves checked against measurements. In 356 oxide cells both constants were a median 2% above those of a method in VASP, whose static constant erred by about 25% against measured oxides. That one was 1.6 to 1.8 times too high for five of nine films with much La or Zr, and only 0.4 to 0.6 of the four highest measured constants, those of Nb₂O₅, SrTa₂O₆, LaLuO₃ and a bismuth borate.", "electronic_dielectric_constant": 4.63, "static_dielectric_constant": 17.5, "mean_born_charges_e": {"Hf": 4.75, "N": -2.8, "O": -2.39, "Si": 3.43}}, "run_times": ["r²SCAN+rVV10 relaxation, perturbation theory with a field and Allen–Feldman sums in our DFT code, 6 runs (96 to 101 atoms): 703 to 1,866 s each on 16 vCPUs (AMD EPYC, Intel Xeon)."]}